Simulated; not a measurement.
{"material": "amorphous As₁₁Te₅₀Se₃₉", "nominal_atomic_percent": {"As": 11.0, "Se": 39.0, "Te": 50.0}, "how_its_cells_were_made": "A learned potential (a NEP) cooled 6 melts of about 100 atoms (starting temperature 1200 K) at 0.7 K/ps, under 0.3 GPa, and another, PET-MAD, annealed them. VASP, in r²SCAN+rVV10 without spin, then relaxed each glass's atoms and volume at 0 K. The melts were cooled under a load, which was chosen to bring six trial glasses near their measured densities. So fast a quench leaves more disorder than a real glass has, and the composition may really crystallise or unmix.", "cells": 6, "density": {"method": "The volume that VASP's r²SCAN+rVV10 gave after the learned potential's quench.", "known_error": "It was about 4% under the measured density in 32 chalcogenide glasses and films.", "g_per_cm3": 5.22}, "thermal_conductivity": {"method": "Calculated by the harmonic theory of Allen and Feldman, in r²SCAN+rVV10 without spin, by our plane-wave PAW DFT code. That relaxed each cell's atoms again at its volume, to 0.003 eV/Å, and found its force constants by perturbation theory, at 300 eV and Γ. They were interpolated to 4×4×4 wavevectors, with the long-ranged forces of the Born charges. Those forces are left out in cells 1, 2, 3, 4 and 6, where the filled and empty levels at that k-point, which may be a defect's, lie within 0.5 eV, and the levels there are smeared by 0.05 eV. A mode's diffusivity sums its couplings to the others by the heat flux, and we gave that sum's delta function a Gaussian's standard deviation of 0.28 to 0.31 meV, which is four spacings of the lower half of the modes. The modes have Bose–Einstein statistics, and the structure is frozen at every temperature. Anharmonicity, the long free paths of sound waves, any electrons' heat and a film's interfaces are left out.", "known_error": "It usually reads low, and it failed its check on changes. For about 35 chalcogenide glasses and films at room temperature, it gave a median of about 0.75 of the measured value, and 0.6 to 1.15 for eight in ten. Most bulk selenides read about 0.7, as did Ge₂Sb₂Te₅, the best-measured film, while one laboratory's films and two Te-rich glasses mostly read high. It followed the changes among bulk Ge–Ga–Se glasses, but among like tellurides it did worse than assuming none. Other temperatures are unchecked, and many such glasses soften or crystallise below 600 K.", "numerical_tests": "In tests on about ten chalcogenide cells, another k-point moved the value at 300 K by up to 4%, and the recommended 500 eV by about 1% at most. Leaving out the Born charges' forces lowered it by 2 to 6%. VASP's force constants, with our own sum, gave 7% more in one cell. Twice the atoms moved GeSe₂'s by −1 ± 3%.", "cautions": ["Some of these results are doubtful; see the notes after them."], "at_300_k_w_per_m_k": 0.139, "its_standard_error_over_the_cells": 0.003, "by_cell_at_300_k_w_per_m_k": {"1": 0.131, "2": 0.146, "3": 0.136, "4": 0.14, "5": 0.138, "6": 0.147}, "thermal_diffusivity_at_300_k_mm2_per_s": 0.113, "by_temperature_w_per_m_k": {"100 K": 0.131, "150 K": 0.136, "200 K": 0.138, "250 K": 0.139, "300 K": 0.139, "400 K": 0.14, "500 K": 0.14, "600 K": 0.14}, "notes_on_the_results": {"cautions": ["In cells 3 and 6, some interpolated modes away from Γ are imaginary, and are left out."]}}, "minimum_thermal_conductivity": {"method": "Cahill and Pohl's formula, for comparison, with the speeds of sound from Voigt's averages of VASP's r²SCAN+rVV10 elastic constants. For those a learned potential proposed how the ions follow a strain.", "known_error": "It reads high. For about 35 chalcogenides, the value at 300 K was a median 1.3 times the measured one, and 1.1 to 2.1 for eight in ten. Such cells' Young's moduli average about 14% under the measured ones, so the speeds are probably a little low.", "longitudinal_and_transverse_speeds_km_per_s": [2.16, 1.15], "at_300_k_w_per_m_k": 0.24, "at_high_temperature_w_per_m_k": 0.24}, "thermodynamics": {"method": "Our harmonic sums over the same r²SCAN+rVV10 modes of our DFT code, at constant volume.", "known_error": "They weren't checked against measurements. They leave out anharmonicity, expansion, the glass transition and the configurational entropy.", "heat_capacity_j_per_g_k": {"100 K": 0.193, "150 K": 0.216, "200 K": 0.227, "250 K": 0.232, "300 K": 0.235, "400 K": 0.238, "500 K": 0.24, "600 K": 0.241}, "vibrational_entropy_at_300_k_j_per_k_and_mole_of_atoms": 47.6, "zero_point_energy_mev_per_atom": 20.1}, "vibrations": {"method": "Our sums over the same harmonic r²SCAN+rVV10 modes and Allen–Feldman diffusivities of our DFT code, with the cells pooled. A participation ratio is 1 where all atoms share a mode's energy equally.", "known_error": "They weren't checked against measurements. In four cells of various glasses, VASP's wavenumbers agreed within about 5 cm⁻¹ (root mean square). So small a cell describes the lowest band poorly, and overstates a localised mode's participation ratio.", "columns": ["per cent of the modes", "their mean diffusivity in mm²/s", "per cent of the conductivity at 300 K", "their mean participation ratio at Γ", "per cent of the infrared intensity at Γ, by the Born charges of cell 5"], "by_wavenumber_per_cm": {"0 to 20": [3.7, 0.412, 14.0, 0.42, 0.9], "20 to 40": [12.0, 0.25, 27.2, 0.48, 5.8], "40 to 60": [14.3, 0.182, 23.4, 0.48, 8.0], "60 to 80": [13.9, 0.134, 16.8, 0.44, 11.4], "80 to 100": [12.0, 0.088, 9.4, 0.36, 8.1], "100 to 120": [8.2, 0.054, 3.9, 0.25, 12.1], "120 to 140": [5.4, 0.035, 1.7, 0.14, 10.6], "140 to 160": [5.1, 0.023, 1.0, 0.11, 6.1], "160 to 180": [5.7, 0.016, 0.8, 0.1, 7.9], "180 to 200": [6.1, 0.018, 0.9, 0.1, 8.2], "200 to 220": [5.1, 0.01, 0.4, 0.07, 8.1], "220 to 240": [4.2, 0.008, 0.3, 0.06, 6.6], "240 to 260": [3.3, 0.006, 0.2, 0.05, 3.6], "260 to 280": [1.0, 0.001, 0.0, 0.04, 2.6], "280 to 300": [0.1, 0.002, 0.0, 0.03, 0.0]}}, "run_times": ["r²SCAN+rVV10 relaxation, perturbation theory and Allen–Feldman sums in our DFT code, 5 runs (97 to 103 atoms): 1,035 to 3,099 s each on 16 vCPUs (AMD EPYC).", "r²SCAN+rVV10 relaxation, perturbation theory with a field and Allen–Feldman sums in our DFT code (97 atoms): 1,319 s on 16 vCPUs (AMD EPYC)."]}